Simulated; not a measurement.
{"step": "RhO(EtCp)* → Rh(EtCp)* + O*", "abbreviations": {"EtCp": "ethylcyclopentadienyl, C7H9"}, "face": "Rh(211)", "about": "Part of a network of reactions for the thermal atomic layer deposition of Rh on itself. The slab was cut from the crystal at rev-vdW-DF2's lattice (a = 3.811 Å), and is 8.4 Å thick, with its lowest 50% of atoms held. It has (111) terraces three atoms wide, between (100) steps. In rev-vdW-DF2's tests of this slab with Cl, CO and an adatom, a finer k-mesh than the energies' moved an energy of adsorption by up to 0.02 eV (1.3%), a wider cell (where the site was the same) by 0.006 eV (0.4%), and more held layers by 0.03 eV (1.7%), where the percentages are of those energies' mean size. The clean slab has no moment in rev-vdW-DF2, but r²SCAN+rVV10 has a magnetic state that is 2 meV an atom lower, which isn't used.", "method": "Plane-wave PAW DFT in our DFT code. rev-vdW-DF2 made the structures and vibrations, from starts that learned potentials proposed, and r²SCAN+rVV10, optB88-vdW and RPBE are single points on those structures. optB88-vdW is close kin to rev-vdW-DF2, so their agreement shows little, and RPBE has no dispersion, so it binds large fragments too weakly. A star marks what is adsorbed. Each fragment is alone in its cell on a clean face, where a film that grows is crowded and rough. Energies are electronic, with no zero-point energy unless they say so. The slab is Rh72, with its lowest 36 atoms held, in a cell of 1.07 nm² by 25 Å, with a dipole correction. Its k-mesh is 2×2 shifted for structures and 3×3 for energies, which are extrapolated from a Gaussian smearing of 0.2 eV. Each energy had a search for lower electronic states. rev-vdW-DF2's also tested for a magnet, and the other methods have spin only where it found one. Wavenumbers are with the slab held still, so by the reduced mass the stretch of a bond to one of its atoms is too low, by up to about half where that atom is much the lighter. Reactants and products are each at their lowest found, and apart, from runs that aren't among those timed here. Atoms count as bonded within 1.22 times the sum of their covalent radii plus 0.1 Å, and hollows of different stacking aren't told apart.", "search": "The learned potential PET-MAD began 18 scans and 40 guesses with the bonds half made, and refined the lowest, which it also tried at 24 other places. Another learned potential climbed from 32 copies of the lowest tops. A second search began from a low pose of RhO(EtCp)* that DFT had relaxed, and DFT also tried pulling that apart. DFT tried 2 of the lowest paths, and a lower one may exist. Moves between sites and conformers are taken to be faster than the step. One calculator jumped between all these structures, which is the likely cause of any warning on its trajectory's energy.", "known_errors": ["Against 15 barriers of small molecules on Ru, Rh, Ir and NiAl, derived from measurements (three are those of functionals that match molecular beams, one of them RPBE), the mean absolute error was 0.41 eV (46% of the mean size) in rev-vdW-DF2, 0.50 (55%) in r²SCAN+rVV10, 0.35 (39%) in optB88-vdW and 0.16 (18%) in RPBE. On average rev-vdW-DF2 put the 7 from the gas 0.56 eV (77%) too low, the 5 splittings on the surface 0.29 eV (31%) too low and the 3 recombinations 0.28 eV (22%) too high. In rev-vdW-DF2, 29 differences between them of over 0.2 eV (0.87 on average) were 58% off, and 86% had the right sign. So rev-vdW-DF2 missed our pass mark (0.2 eV and 25%, with differences under 50% off and 85% right in sign). RPBE met it. Trends between faces are barely tested. No measured case had a halogen, a precursor or a large ligand, or was on Mo or a silicide.", "In all 26 whole reactions that were checked against tabulated enthalpies (of metal halides, carbonyls and RuO₄), all four methods put the way from the gaseous precursor to the film too far uphill, by a mean 1.6 to 1.9 eV a molecule (47% to 57% of the mean size). Their spread doesn't show this error, and how it's shared among the steps is unknown.", "A random 162 steps were searched again on PET-MAD alone, about three times as hard and from another seed. In rev-vdW-DF2 its top was over 0.1 eV lower (about 14% of a typical barrier) in 24, and that much higher in 11. Only 10 of the lower ones were converged saddles that lead to the products, and those were at most 0.5 eV lower.", "As a test of the program alone, VASP made r²SCAN+rVV10 single points on the same structures for 1099 steps of smaller fragments without spin. Its barriers differed from our DFT code's by a mean 0.004 eV (0.6% of their mean size), and by at most 0.03."], "outcome": "The top is a saddle that was converged on DFT's forces, with a negative curvature along its mode. DFT relaxations from its two sides gave the structures before and after it. Those could stop at 0.05 eV/Å, so either may be a shelf and no true minimum.", "top_above_the_reactants_eV": {"rev-vdW-DF2": 0.56, "r²SCAN+rVV10": 0.58, "optB88-vdW": 0.5, "RPBE": 0.53, "range": "0.08 eV, 15% of their mean size (0.08 eV without RPBE)"}, "reaction_energy_eV": {"rev-vdW-DF2": -0.01, "r²SCAN+rVV10": 0.03, "optB88-vdW": -0.05, "RPBE": -0.19, "range": "0.22 eV, of values near zero (0.08 eV without RPBE)", "signs": "too near zero to tell"}, "rates": {"about": "By transition-state theory, at kT/h over the highest in free energy of the top and the two sides, with no tunnelling, diffusion or count of equivalent paths. Where two fragments meet, a constant is per site, and is to be multiplied by both coverages. The adsorbate's atoms vibrate harmonically on a rigid slab, with imaginary modes and those under 50 cm⁻¹ raised to that, which understates the entropy of what is loosely bound.", "°C": [200, 300, 400], "forward": {"rev-vdW-DF2_zero_point_change_to_the_top_eV": 0.0, "rev-vdW-DF2_prefactor_over_the_top_at_300_°C_per_s": "6.6e+12", "log10_rate_constant_per_s": {"rev-vdW-DF2": [6.9, 7.9, 8.7], "r²SCAN+rVV10": [6.6, 7.7, 8.5], "optB88-vdW": [7.5, 8.4, 9.1], "RPBE": [7.2, 8.2, 8.9], "range": [0.9, 0.7, 0.6], "range_without_RPBE": [0.9, 0.7, 0.6]}}, "backward": {"rev-vdW-DF2_zero_point_change_to_the_top_eV": -0.02, "rev-vdW-DF2_prefactor_over_the_top_at_300_°C_per_s": "3.7e+12", "log10_rate_constant_per_s": {"rev-vdW-DF2": [6.7, 7.7, 8.5], "r²SCAN+rVV10": [6.9, 7.9, 8.6], "optB88-vdW": [6.9, 7.9, 8.6], "RPBE": [5.0, 6.3, 7.3], "range": [1.9, 1.6, 1.3], "range_without_RPBE": [0.2, 0.2, 0.1]}}}, "in_rev-vdW-DF2": {"apart": {"RhO(EtCp)*": "Rh to 5 Rh; C to 1 Rh (×5); O to 2 Rh", "Rh(EtCp)*": "Rh to 5 Rh; C to 1 Rh (×4)", "O*": "O to 2 Rh"}, "along_the_path": {"before": {"eV_against_the_top_on_the_structures_mesh": -0.07, "parting_Rh1–O18_Å": 2.04, "bonded": "Rh to 5 Rh; C to 1 Rh (×4); O to 2 Rh"}, "top": {"eV_against_the_top_on_the_structures_mesh": 0.0, "parting_Rh1–O18_Å": 2.38, "bonded": "Rh to 5 Rh; C to 1 Rh (×4); O to 2 Rh"}, "after": {"eV_against_the_top_on_the_structures_mesh": -0.1, "parting_Rh1–O18_Å": 2.94, "bonded": "Rh to 5 Rh; C to 1 Rh (×4); O to 3 Rh"}}, "at_the_top": {"bonds_to_the_slab_Å": {"Rh1–Rh(s)": [2.54, 2.6, 2.6, 2.68, 2.7], "C9–Rh(s)": [2.26], "C10–Rh(s)": [2.17], "C12–Rh(s)": [2.18], "C14–Rh(s)": [2.24], "O18–Rh(s)": [2.0, 2.03]}, "own_bonds_Å": {"C2–C6": 1.53, "C6–C9": 1.51, "C9–C10": 1.44, "C10–C12": 1.48, "C12–C14": 1.44, "Rh1–C16": 2.1, "C9–C16": 1.47, "C14–C16": 1.47, "Rh1–O18": 2.38}, "bader_charge_e": -0.69, "bader_charges_e": {"Rh1": 0.25, "C2": 0.02, "C6": 0.06, "C9": -0.07, "C10": -0.09, "C12": -0.09, "C14": -0.09, "C16": -0.11, "O18": -0.8}, "work_function_eV": {"clean": 5.15, "with_it": 4.29}, "d_band_centre_of_the_bonded_atoms_when_clean_eV": -1.78, "largest_move_of_a_slab_atom_Å": 0.17, "wavenumbers_cm-1": "156i 64 79 85 106 126 141 153 173 214 252 316 319 348 373 416 465 565 587 640 749 752 762 777 816 856 870 946 953 967 1025 1030 1043 1135 1178 1234 1266 1289 1307 1336 1363 1389 1405 1435 1439 2870 2897 2918 2987 3010 3027 3075 3089 3108", "structure_Å": "Rh1 0.00 0.00 0.73; C2 -2.53 1.77 2.79; H3 -3.19 2.47 3.32; H4 -1.50 1.92 3.15; H5 -2.54 2.03 1.72; C6 -3.00 0.33 3.01; H7 -3.04 0.12 4.09; H8 -4.04 0.21 2.64; C9 -2.14 -0.73 2.37; C10 -2.57 -2.05 2.01; H11 -3.59 -2.42 2.17; C12 -1.40 -2.95 2.01; H13 -1.49 -4.03 2.18; C14 -0.25 -2.16 2.35; H15 0.69 -2.56 2.74; C16 -0.67 -0.77 2.56; H17 -0.17 -0.12 3.28; O18 0.38 2.34 0.83; Rh(s) -1.02 0.79 -1.46; Rh(s) 1.14 -0.92 -1.41; Rh(s) 1.48 1.61 -0.67; Rh(s) -0.30 -2.62 0.16; Rh(s) -2.44 -0.94 0.15; Rh(s) -0.66 3.30 -0.63"}}, "doubts": ["Some of these results are doubtful; see the notes after them."], "notes_on_the_results": {"doubts": ["RhO(EtCp)* is 0.43 eV higher in rev-vdW-DF2 in the lowest pose found with no bond past the usual limit.", "Rh(EtCp)* has a ring that lies on the slab, and holds its Rh by only one carbon, so it's well on the way to splitting."]}, "run_times": ["a search for a fragment's poses with the learned potential PET-MAD (90 atoms): 924 s on 16 vCPUs (AMD EPYC).", "a search for a step's saddles with the learned potential PET-MAD, 2 runs (90 atoms): 696 to 811 s each on 16 vCPUs (Intel Xeon).", "rev-vdW-DF2 search for a saddle and its ends in our DFT code, with the learned potential PET-MAD choosing the steps, 3 runs (90 atoms): 802 to 1,787 s each on 16 vCPUs (AMD EPYC, Intel Xeon).", "rev-vdW-DF2 relaxation of a slab in our DFT code (72 atoms): 34 s on 16 vCPUs (AMD EPYC).", "rev-vdW-DF2 single point on a slab in our DFT code, with a search for lower electronic states, 3 runs (72 to 90 atoms): 25 to 363 s each on 16 vCPUs (AMD EPYC).", "r²SCAN+rVV10 single point on a slab in our DFT code, with a search for lower electronic states, 2 runs (72 to 90 atoms): 122 to 578 s each on 16 vCPUs (AMD EPYC, Intel Xeon).", "optB88-vdW single point on a slab in our DFT code, with a search for lower electronic states, 2 runs (72 to 90 atoms): 38 to 144 s each on 16 vCPUs (AMD EPYC, Intel Xeon).", "RPBE single point on a slab in our DFT code, with a search for lower electronic states, 2 runs (72 to 90 atoms): 29 to 117 s each on 16 vCPUs (AMD EPYC, Intel Xeon).", "searches for saddles and their ends with a learned potential, and not DFT (90 atoms): 27 s on one shared H100.", "rev-vdW-DF2 force constants of an adsorbate by finite differences in our DFT code, 3 runs (90 atoms): 594 to 1,502 s each on 16 vCPUs (AMD EPYC)."]}